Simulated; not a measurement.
{"formula": "Ti8VGa2", "space_group": "Immm", "property": "plasma frequency and Fermi velocity", "method": {"name": "r²SCAN", "program": "The DFT code and BoltzTraP2 26.3.1", "known_error": "In our tests on 28 metals, its plasma frequencies missed the measured ones by 13% in the median and were mostly too high, most of all in the magnets Fe and FeSn, at 1.7 and 2.6 times the measured."}, "notes": ["BoltzTraP2 interpolated the bands from 672 irreducible k-points. The sums over the Fermi surface are at 300 K, without spin–orbit coupling. The plasma frequency is Drude's, unscreened. All electrons are taken to have one mean free path λ, which isn't calculated. Correlations that make electrons heavier are left out.", "These are the figures of the magnetic order that is given, and can change much with that order.", "The remaining notes are on the crystal's structure and ground state.", "r²SCAN can give a metal moments that are too large, or that the real one lacks, and can choose the wrong order."], "caution": "The crystal's structure or ground state is in some doubt; see the notes after the results.", "values": {"plasma_frequency_eV": 1.99, "rms_fermi_velocity_1e5_m_per_s": 1.62, "resistivity_times_mean_free_path_1e-16_ohm_m2": 22.0, "lowest_plasma_frequency_eV": 1.26, "highest_plasma_frequency_eV": 2.66, "resistivity_times_mean_free_path_along_best_axis_1e-16_ohm_m2": 12.5, "resistivity_times_mean_free_path_along_worst_axis_1e-16_ohm_m2": 47.4}, "structure": {"cell": {"a": 4.617, "b": 6.168, "c": 12.779}, "sites": [["Ti", "4g", 0, 0.2707, 0], ["Ti", "4i", 0, 0, 0.1697], ["Ti", "8l", 0, 0.2179, 0.3657], ["V", "2b", 0, 0.5, 0.5], ["Ga", "4j", 0.5, 0, 0.3091]], "relaxed_in": "r²SCAN", "starting_structure": "a calculated one from the Alexandria database"}, "ground_state": {"method": "r²SCAN", "program": "dft", "energy_above_hull_meV_per_atom": 74, "magnetic_order": "antiferromagnetic", "kind_of_order_is_decided_in_this_method": false}, "notes_on_the_results": {"notes": ["The plasma frequency is 2.66 eV along a, 1.80 along b and 1.26 along c, with a root mean square of 1.99. On their own k-mesh, these sums have 0.95 states per eV and atom at the Fermi level.", "The resistivity times λ is 12.5 × 10⁻¹⁶ Ω m² along a, 28.1 along b and 47.4 along c, with a harmonic mean of 22.0.", "The remaining notes are on the crystal's structure and ground state.", "The magnetic order is undecided, since the lowest states are too close to rank with confidence."]}, "run_times": {"this_property": ["r²SCAN single point with band energies, 8 runs (22 atoms, 240 k-points, spin-polarised): from 42 s (bands at 115 k-points) to 3.6 min (bands at 336 k-points) on 16 vCPUs, summing to 14 min.", "BoltzTraP2, band interpolation and Boltzmann transport, 4 runs (22 atoms, 30 bands): from 6 s (50 irreducible k-points) to 10 s (672 irreducible k-points) on 4 vCPUs (AMD EPYC), summing to 30 s.", "Together these used 3.7 vCPU-hours."]}}